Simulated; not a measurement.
{"formula": "RhSnS", "space_group": "P2_1/c", "property": "self-trapping of a carrier as a small polaron", "of": {"carrier": "electron"}, "method": {"name": "r²SCAN supercell at one k-point, searched from several distortions in PBEsol, with the carrier's self-interaction avoided by taking its energy from an orbital of the distorted, neutral cell and its forces from a run with a twentieth of it", "program": "VASP 6.6.1, with our DFT code for the permittivities", "known_error": "In 34 cases in oxides and halides, of which only three were free holes, it agreed with measurement on whether a carrier traps itself."}, "notes": ["A starting distortion around a single atom was calculated for Rh, and for no other element.", "The values leave out spin–orbit coupling."], "caution": "The crystal's structure or ground state is in some doubt; see the notes after the results.", "structure": {"cell": {"a": 6.234, "b": 6.208, "c": 6.264, "beta": 111.93}, "sites": [["Rh", "4e", 0.2024, 0.0128, 0.1945], ["Sn", "4e", 0.3516, 0.6319, 0.1272], ["S", "4e", 0.1499, 0.1313, 0.8186]], "relaxed_in": "r²SCAN", "starting_structure": "a calculated one from the Alexandria database"}, "values": {"trapping_energy_eV": 0.0}, "ground_state": {"method": "r²SCAN", "program": "our DFT code", "energy_above_hull_meV_per_atom": 0, "magnetic_order": "none"}, "notes_on_the_results": {"notes": ["The supercell has 72 atoms, and its images lie 11.7 Å apart. In that cell, at one mean-value k-point, away from Γ, VASP relaxed two starting distortions with PBEsol, in which none bound the electron, and then the likeliest of them with r²SCAN. In r²SCAN, at that k-point, the undistorted cell's lowest empty orbital is 77% on Rh and 18% on S, counting only what lies within spheres about the atoms, which would miss much of it if it is s-like.", "No self-trapped electron was found. From the likeliest starting structure it spread too far to count as localised in both functionals, even when the forces that it exerts on the atoms were artificially increased. So the trapping energy is given as 0. A large polaron, wider than the cell, isn't ruled out.", "The remaining notes are on the crystal's structure and ground state.", "In r²SCAN, a gap as narrow as this crystal's is often half the real one, or less."]}, "run_times": {"this_property": ["Our DFT code, r²SCAN single point (12 atoms, 40 k-points): 14 s on 4 vCPUs (Intel Xeon Platinum 8175M).", "Our DFT code, r²SCAN DFPT Γ-point phonons, permittivity and Born charges with their ground state (12 atoms, 180 k-points, 8×8×8 k-mesh for the density and further k-points of its own for the field's response): 4.0 min on 16 vCPUs (AMD EPYC)."]}}